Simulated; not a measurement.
{"formula": "Fe3Co", "space_group": "P2_1/m", "property": "magnetic moments under pressure", "method": {"name": "r²SCAN, from cells of slightly less and more volume with the shape and atoms relaxed, at 0 K", "program": "dft", "known_error": "In our tests of r²SCAN on three strongly magnetic metals, the net moment's fall with pressure was within 12% of the measured one in two of them, but three times too small in YFe₂, and in 29 crystals whose d ln m/d ln V was 1 or more, another meta-GGA found no magnetic order in half, and typically differed by a factor of two in the rest."}, "notes": ["The remaining notes are on the crystal's structure and ground state.", "r²SCAN puts the magnetic metals Cr, Fe and Co too low in energy beside many of their compounds, so one that has been made can seem unstable, most of all where that element is among its competing phases.", "r²SCAN can give a metal moments that are too large, or that the real one lacks, and can choose the wrong order."], "caution": "The crystal's structure or ground state is in some doubt; see the notes after the results.", "structure": {"cell": {"a": 2.468, "b": 4.012, "c": 9.324, "beta": 94.78}, "sites": [["Fe", "2e", 0.0599, 0.25, 0.1892], ["Fe", "2e", 0.3107, 0.25, 0.9362], ["Fe", "2e", 0.5516, 0.25, 0.6832], ["Co", "2e", 0.8134, 0.25, 0.4372]], "relaxed_in": "r²SCAN", "starting_structure": "a calculated one from the Alexandria database"}, "values": {"log_moment_slope_with_log_volume": 0.47, "hydrostatic_bulk_modulus_GPa": 192}, "ground_state": {"method": "r²SCAN", "program": "dft", "energy_above_hull_meV_per_atom": 52, "magnetic_order": "ferromagnetic"}, "notes_on_the_results": {"notes": ["With 2% less and more volume (steps of 0.02 in ln V), and the shape and atoms relaxed, in the same magnetic order, the pressure changes by +3.99 and −3.67 GPa, which is a bulk modulus of 192 GPa. Each 1% of volume changes a by 0.33%, b by 0.36% and c by 0.31%, and the angles too.", "The integral of the spin density's size, which is 2.77 μB per atom, changes by −0.96% when squeezed and by +0.90% when stretched, so d ln m/d ln V is 0.47. The net moment changes by −0.069 and +0.062 μB per formula unit.", "The remaining notes are on the crystal's structure and ground state.", "Another structure of this formula, one from the Materials Project in space group P4/mmm, lies 47 meV per atom below the crystal."]}, "run_times": {"this_property": ["r²SCAN relaxation in a fixed cell, 9 runs (8 atoms, 960 k-points, spin-polarised): from 29 s (1 step) to 73 s (4 steps) on 16 vCPUs (Intel Xeon), summing to 6.5 min."]}}